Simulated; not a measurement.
{"formula": "C14H10Li2O6", "space_group": "P2_1/c", "property": "relaxed structure and formation energy", "method": {"name": "r²SCAN+rVV10", "program": "dft", "known_error": "On molecular and organic crystals with hydrogen in our tests, none with a Hubbard U, it put 14 formation energies 0.1 eV per atom below their measured enthalpies, and made volumes 5% too small, on average. Its competing phases and elements may have used any of our builds. Put on one zero, their energies agreed within 0.13 meV per atom in nine of ten, but about one magnetic run in fifty ended in another state."}, "notes": ["The hull is built from a list of measured and predicted phases of these elements, in the same method. Most of those were relaxed by a learned potential and then loosely by DFT, which in a few left the potential's cell as it was.", "The formation energy leaves out zero-point energy, which matters with so much hydrogen.", "An organic compound can lie far above the hull and still keep, since its bonds change only over high barriers.", "The groups are judged by their atoms' distances, and leave out bonds to metals.", "A label such as H1 counts that element's sites, in the structure's order.", "The formation energy is relative to bcc Li, H₂ molecules, graphite and O₂ molecules.", "Our list of phases has no other structure of this formula, so none was compared.", "The gap in r²SCAN+rVV10 is typically 20 to 30% too narrow, by our tests."], "structure": {"cell": {"a": 8.031, "b": 5.059, "c": 14.655, "beta": 95.41}, "sites": [["Li", "4e", 0.007, 0.0421, 0.091], ["H", "4e", 0.0126, 0.1022, 0.3369], ["H", "4e", 0.0761, 0.7283, 0.7433], ["H", "4e", 0.2297, 0.0767, 0.5972], ["H", "4e", 0.2855, 0.1697, 0.288], ["H", "4e", 0.4071, 0.7208, 0.1974], ["C", "4e", 0.2838, 0.6663, 0.8779], ["C", "4e", 0.3206, 0.0295, 0.9959], ["C", "4e", 0.3635, 0.1069, 0.6053], ["C", "4e", 0.3644, 0.0362, 0.331], ["C", "4e", 0.3886, 0.6625, 0.4372], ["C", "4e", 0.4351, 0.1953, 0.0567], ["C", "4e", 0.4647, 0.5639, 0.161], ["O", "4e", 0.0537, 0.7365, 0.6767], ["O", "4e", 0.1226, 0.6878, 0.8645], ["O", "4e", 0.1663, 0.0596, 0.9991]], "relaxed_in": "r²SCAN+rVV10", "before_relaxation": {"source": "a measured one from the Crystallography Open Database", "space_group": "P2_1/c", "cell": {"a": 8.07, "b": 5.15, "c": 14.776, "beta": 95.07}, "sites": [["Li", "4e", 0.0043, 0.0393, 0.0919], ["H", "4e", 0.011, 0.107, 0.3385], ["H", "4e", 0.07, 0.731, 0.736], ["H", "4e", 0.2453, 0.0914, 0.5987], ["H", "4e", 0.3021, 0.1426, 0.2935], ["H", "4e", 0.4134, 0.6895, 0.1919], ["C", "4e", 0.2863, 0.6736, 0.8779], ["C", "4e", 0.3209, 0.0282, 0.996], ["C", "4e", 0.3627, 0.1121, 0.6039], ["C", "4e", 0.3675, 0.0261, 0.3316], ["C", "4e", 0.3895, 0.6604, 0.4371], ["C", "4e", 0.4345, 0.1934, 0.0565], ["C", "4e", 0.4631, 0.5549, 0.1598], ["O", "4e", 0.0498, 0.7411, 0.6746], ["O", "4e", 0.1252, 0.6956, 0.8634], ["O", "4e", 0.1677, 0.056, 1]]}}, "values": {"formation_energy_eV_per_atom": -0.559, "energy_above_hull_meV_per_atom": 166, "cohesive_energy_eV_per_atom": 5.3, "band_gap_eV": 1.23, "gap_is_direct": false, "least_direct_gap_eV": 1.31, "density_g_per_cm3": 1.61, "volume_Å3_per_atom": 9.26, "magnetic_order": "none", "covalent_groups_of_non_metals_per_formula_unit": {"H2O": 2, "C14H6O4": 1}, "dimensions_of_bonding": 1, "is_polar": false, "nearest_neighbours_Å": {"H–O": 0.98, "H–C": 1.08, "C–O": 1.25, "C–C": 1.37, "Li–O": 1.87}, "neighbours": {"Li": "4 O (1 at 1.87, 2 at 1.90 and 1 at 1.95 Å) [LiO₄, with angles of 91 to 129°]", "H1": "1 O at 0.98 Å, facing 1 O at 1.74 Å (O–H···O 177°)", "H2": "1 O at 0.98 Å, facing 1 O at 1.79 Å (O–H···O 176°)", "H3, H4 and H5": "1 C at 1.08 to 1.09 Å", "C1 and C2": "1 O at 1.25 to 1.30 Å and 2 C at 1.42 to 1.48 Å", "C3, C4 and C7": "1 H at 1.08 to 1.09 Å and 2 C at 1.37 to 1.42 Å (C–C–C 120 to 122°)", "C5 and C6": "3 C at 1.38 to 1.48 Å", "O1": "2 H at 0.98 Å (106° apart) and 1 Li at 1.90 Å", "O2": "1 C at 1.30 Å and 1 Li at 1.87 Å", "O3": "1 C at 1.25 Å and 2 Li at 1.90 and 1.95 Å"}, "shortest_distances_of_other_pairs_Å": {"Li–Li": 2.69}, "lowest_mixture_of_other_formulas": [{"formula": "C", "share_of_atoms": 0.375}, {"formula": "H2O", "space_group": "R-3", "share_of_atoms": 0.281, "formation_energy_eV_per_atom": -1.067, "structure_is_from": "the Materials Project"}, {"formula": "Li2CO3", "space_group": "C2/c", "share_of_atoms": 0.188, "formation_energy_eV_per_atom": -2.05, "structure_is_from": "the Materials Project"}, {"formula": "CH4", "space_group": "I-43m", "share_of_atoms": 0.156, "formation_energy_eV_per_atom": -0.258, "structure_is_from": "the Materials Project"}], "energy_above_that_mixture_meV_per_atom": 166}, "measured": ["Measured at 121 K: a = 8.070 Å, b = 5.150 Å, c = 14.776 Å and β = 95.07° (Tominaka et al., CrystEngComm, 2016; COD 7223757). The relaxed volume is 3.1% smaller. In the measured cell, the relaxed fractional coordinates put every atom but H within 0.06 Å of its measured place, and every H within 0.21 Å. A measured place of H is often rough, above all where it was found with X-rays, which hardly see H and put it too near the atom that it is bonded to."], "notes_on_the_results": {"notes": ["DFT reaches this structure both by itself and after a learned potential has taken the relaxation's first steps. No distortion of lower symmetry was looked for, except any that an order of spins or orbitals brings, so the crystal may be unstable against one.", "Through its 4 O, Li shares an edge with 1 Li. That count leaves out C.", "The strongest bonds, judged by their lengths, form chains, and the shortest contact between those is H–O at 1.74 Å. Between atoms other than H it is O–O at 2.72 Å.", "No moments survive from a start with parallel spins.", "The band gap is indirect, from a point near k = (0.45, 0.22, −0.02) to the zone-boundary point k = (0.5, 0, 0). At their nearest, the two edges' k-points lie 0.28 Å⁻¹ apart. The least direct gap lies at a point near k = (0.5, 0.06, 0). Here k is in the reciprocal axes of the conventional cell."]}, "run_times": {"relaxation_and_ground_state": ["The learned potential PET-MAD, first guess at the structure, which DFT may not use (64 atoms): 48 s on 4 vCPUs (AMD EPYC).", "r²SCAN+rVV10 single point, 2 runs (64 atoms, 18 k-points, spin-polarised): 20 to 27 s each on 16 vCPUs (AMD EPYC).", "r²SCAN+rVV10 relaxation, 4 runs (64 atoms): from 16 s (12 k-points, 7 steps) to 30 s (18 k-points, 12 steps) on 16 vCPUs (AMD EPYC), summing to 93 s.", "r²SCAN+rVV10 single point with band energies, 3 runs (64 atoms, 18 k-points): from 15 s (bands at 23 k-points) to 20 s (bands at 47 k-points) on 16 vCPUs (AMD EPYC), summing to 53 s.", "Together these used 55 vCPU-minutes."]}}